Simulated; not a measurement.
{"formula": "GaAl3O6", "space_group": "P-1", "property": "infrared spectrum", "method": {"name": "r²SCAN, from the harmonic vibrations at Γ and the Born charges", "program": "dft", "known_error": "In our tests of r²SCAN on 200 measured infrared and Raman lines of 41 crystals, half of the frequencies were within 1.6% and nine in ten within 7%, soft ones worst, but no intensity was compared with a measurement."}, "notes": ["By symmetry, the optical modes are 30Ag, seen in Raman spectra alone; and 27Au, seen in infrared spectra alone.", "The lines are at their harmonic, transverse frequencies. Stability away from Γ wasn't calculated. Intensities are areas, averaged over directions and for a mole of the formula as it's written. A relative one has the largest as 100, and is null where symmetry forbids the line. Only the main shares of the kinetic energy are given. A line with no motion named may still stretch bonds.", "The remaining notes are on the crystal's structure and ground state.", "The gap in r²SCAN is typically 20 to 30% too narrow, by our tests."], "caution": "Some of these results are doubtful; see the notes after them.", "values": {"infrared_active_lines": 27, "strongest_line_cm-1": 623, "its_intensity_km_per_mol": 1392, "total_intensity_km_per_mol": 7372, "highest_polar_longitudinal_frequency_cm-1": 911, "lines": [{"frequency_cm-1": 145, "symmetry": "Ag", "relative_intensity": null, "raman_active": true, "kinetic_energy": "Ga 66%, O 18%, Al 16%"}, {"frequency_cm-1": 160, "symmetry": "Ag", "relative_intensity": null, "raman_active": true, "kinetic_energy": "Ga 71%, Al 16%"}, {"frequency_cm-1": 188, "symmetry": "Ag", "relative_intensity": null, "raman_active": true, "kinetic_energy": "Ga 79%"}, {"frequency_cm-1": 189, "symmetry": "Au", "relative_intensity": 0, "raman_active": false, "kinetic_energy": "Ga 45%, O 32%, Al 24%"}, {"frequency_cm-1": 221, "symmetry": "Au", "relative_intensity": 2, "raman_active": false, "kinetic_energy": "Ga 42%, Al 32%, O 25%"}, {"frequency_cm-1": 231, "symmetry": "Au", "relative_intensity": 10, "raman_active": false, "kinetic_energy": "O 42%, Ga 37%, Al 21%"}, {"frequency_cm-1": 234, "symmetry": "Ag", "relative_intensity": null, "raman_active": true, "kinetic_energy": "Al 60%, O 34%"}, {"frequency_cm-1": 237, "symmetry": "Ag", "relative_intensity": null, "raman_active": true, "kinetic_energy": "Al 59%, O 36%"}, {"frequency_cm-1": 252, "symmetry": "Ag", "relative_intensity": null, "raman_active": true, "kinetic_energy": "O 68%, Al 32%"}, {"frequency_cm-1": 254, "symmetry": "Au", "relative_intensity": 0, "raman_active": false, "kinetic_energy": "O 94%"}, {"frequency_cm-1": 281, "symmetry": "Ag", "relative_intensity": null, "raman_active": true, "kinetic_energy": "Al 68%, O 31%"}, {"frequency_cm-1": 283, "symmetry": "Au", "relative_intensity": 14, "raman_active": false, "kinetic_energy": "O 55%, Al 44%"}, {"frequency_cm-1": 300, "symmetry": "Ag", "relative_intensity": null, "raman_active": true, "kinetic_energy": "Al 74%, O 24%"}, {"frequency_cm-1": 304, "symmetry": "Au", "relative_intensity": 10, "raman_active": false, "kinetic_energy": "O 47%, Al 42%"}, {"frequency_cm-1": 331, "symmetry": "Au", "relative_intensity": 18, "raman_active": false, "kinetic_energy": "O 81%"}, {"frequency_cm-1": 332, "symmetry": "Ag", "relative_intensity": null, "raman_active": true, "kinetic_energy": "O 55%, Al 42%"}, {"frequency_cm-1": 343, "symmetry": "Ag", "relative_intensity": null, "raman_active": true, "kinetic_energy": "O 63%, Al 35%"}, {"frequency_cm-1": 344, "symmetry": "Au", "relative_intensity": 33, "raman_active": false, "kinetic_energy": "O 83%, Al 16%", "motion": "stretches Al–O"}, {"frequency_cm-1": 348, "symmetry": "Au", "relative_intensity": 2, "raman_active": false, "kinetic_energy": "Al 70%, O 28%"}, {"frequency_cm-1": 379, "symmetry": "Au", "relative_intensity": 8, "raman_active": false, "kinetic_energy": "O 74%, Al 23%"}, {"frequency_cm-1": 380, "symmetry": "Ag", "relative_intensity": null, "raman_active": true, "kinetic_energy": "O 90%"}, {"frequency_cm-1": 400, "symmetry": "Ag", "relative_intensity": null, "raman_active": true, "kinetic_energy": "O 95%"}, {"frequency_cm-1": 401, "symmetry": "Au", "relative_intensity": 2, "raman_active": false, "kinetic_energy": "O 47%, Al 43%"}, {"frequency_cm-1": 426, "symmetry": "Ag", "relative_intensity": null, "raman_active": true, "kinetic_energy": "O 65%, Al 30%"}, {"frequency_cm-1": 435, "symmetry": "Ag", "relative_intensity": null, "raman_active": true, "kinetic_energy": "O 68%, Al 30%"}, {"frequency_cm-1": 436, "symmetry": "Au", "relative_intensity": 0, "raman_active": false, "kinetic_energy": "Al 63%, O 33%"}, {"frequency_cm-1": 456, "symmetry": "Ag", "relative_intensity": null, "raman_active": true, "kinetic_energy": "O 60%, Al 38%"}, {"frequency_cm-1": 470, "symmetry": "Au", "relative_intensity": 7, "raman_active": false, "kinetic_energy": "Al 46%, O 45%"}, {"frequency_cm-1": 483, "symmetry": "Ag", "relative_intensity": null, "raman_active": true, "kinetic_energy": "O 77%, Al 17%"}, {"frequency_cm-1": 497, "symmetry": "Au", "relative_intensity": 11, "raman_active": false, "kinetic_energy": "O 74%, Al 21%", "motion": "stretches Al–O"}, {"frequency_cm-1": 507, "symmetry": "Au", "relative_intensity": 87, "raman_active": false, "kinetic_energy": "O 65%, Al 34%", "motion": "stretches Al–O"}, {"frequency_cm-1": 516, "symmetry": "Au", "relative_intensity": 95, "raman_active": false, "kinetic_energy": "O 58%, Al 40%", "motion": "stretches Al–O"}, {"frequency_cm-1": 523, "symmetry": "Ag", "relative_intensity": null, "raman_active": true, "kinetic_energy": "O 76%, Al 20%", "motion": "stretches Al–O"}, {"frequency_cm-1": 529, "symmetry": "Ag", "relative_intensity": null, "raman_active": true, "kinetic_energy": "O 68%, Al 29%", "motion": "stretches Al–O"}, {"frequency_cm-1": 547, "symmetry": "Au", "relative_intensity": 6, "raman_active": false, "kinetic_energy": "Al 62%, O 34%", "motion": "stretches Al–O"}, {"frequency_cm-1": 554, "symmetry": "Au", "relative_intensity": 12, "raman_active": false, "kinetic_energy": "Al 64%, O 32%"}, {"frequency_cm-1": 556, "symmetry": "Ag", "relative_intensity": null, "raman_active": true, "kinetic_energy": "Al 53%, O 46%"}, {"frequency_cm-1": 574, "symmetry": "Ag", "relative_intensity": null, "raman_active": true, "kinetic_energy": "Al 57%, O 37%"}, {"frequency_cm-1": 585, "symmetry": "Ag", "relative_intensity": null, "raman_active": true, "kinetic_energy": "Al 67%, O 29%"}, {"frequency_cm-1": 589, "symmetry": "Au", "relative_intensity": 4, "raman_active": false, "kinetic_energy": "O 66%, Al 26%", "motion": "stretches Al–O"}, {"frequency_cm-1": 623, "symmetry": "Au", "relative_intensity": 100, "raman_active": false, "kinetic_energy": "O 78%, Al 17%", "motion": "stretches Al–O and Ga–O"}, {"frequency_cm-1": 624, "symmetry": "Ag", "relative_intensity": null, "raman_active": true, "kinetic_energy": "O 83%, Al 16%", "motion": "stretches Al–O"}, {"frequency_cm-1": 662, "symmetry": "Ag", "relative_intensity": null, "raman_active": true, "kinetic_energy": "O 85%", "motion": "stretches Ga–O and Al–O"}, {"frequency_cm-1": 673, "symmetry": "Ag", "relative_intensity": null, "raman_active": true, "kinetic_energy": "O 85%", "motion": "stretches Ga–O and Al–O"}, {"frequency_cm-1": 682, "symmetry": "Au", "relative_intensity": 11, "raman_active": false, "kinetic_energy": "O 79%, Al 18%", "motion": "stretches Al–O"}, {"frequency_cm-1": 694, "symmetry": "Ag", "relative_intensity": null, "raman_active": true, "kinetic_energy": "O 88%", "motion": "stretches Ga–O and Al–O"}, {"frequency_cm-1": 696, "symmetry": "Au", "relative_intensity": 12, "raman_active": false, "kinetic_energy": "O 84%", "motion": "stretches Al–O and Ga–O"}, {"frequency_cm-1": 726, "symmetry": "Ag", "relative_intensity": null, "raman_active": true, "kinetic_energy": "O 77%, Al 21%", "motion": "stretches Al–O"}, {"frequency_cm-1": 733, "symmetry": "Au", "relative_intensity": 17, "raman_active": false, "kinetic_energy": "O 94%", "motion": "stretches Ga–O and Al–O"}, {"frequency_cm-1": 765, "symmetry": "Ag", "relative_intensity": null, "raman_active": true, "kinetic_energy": "O 75%, Al 25%", "motion": "stretches Al–O"}, {"frequency_cm-1": 766, "symmetry": "Au", "relative_intensity": 3, "raman_active": false, "kinetic_energy": "O 92%", "motion": "stretches Al–O and Ga–O"}, {"frequency_cm-1": 769, "symmetry": "Au", "relative_intensity": 33, "raman_active": false, "kinetic_energy": "O 71%, Al 29%", "motion": "stretches Al–O"}, {"frequency_cm-1": 772, "symmetry": "Ag", "relative_intensity": null, "raman_active": true, "kinetic_energy": "O 64%, Al 35%", "motion": "stretches Al–O"}, {"frequency_cm-1": 777, "symmetry": "Ag", "relative_intensity": null, "raman_active": true, "kinetic_energy": "O 94%", "motion": "stretches Al–O"}, {"frequency_cm-1": 787, "symmetry": "Au", "relative_intensity": 13, "raman_active": false, "kinetic_energy": "O 92%", "motion": "stretches Al–O"}, {"frequency_cm-1": 818, "symmetry": "Au", "relative_intensity": 19, "raman_active": false, "kinetic_energy": "O 79%, Al 21%", "motion": "stretches Al–O"}, {"frequency_cm-1": 821, "symmetry": "Ag", "relative_intensity": null, "raman_active": true, "kinetic_energy": "O 87%", "motion": "stretches Al–O"}]}, "structure": {"cell": {"a": 5.67, "b": 5.864, "c": 6.13, "alpha": 76.17, "beta": 76.28, "gamma": 89.99}, "sites": [["Ga", "2i", 0.2041, 0.2051, 0.181], ["Al", "2i", 0.2035, 0.7043, 0.1822], ["Al", "2i", 0.3173, 0.0799, 0.6822], ["Al", "2i", 0.3179, 0.579, 0.6813], ["O", "2i", 0.1093, 0.3299, 0.6803], ["O", "2i", 0.1165, 0.8329, 0.6678], ["O", "2i", 0.2577, 0.5078, 0.003], ["O", "2i", 0.2586, 0.9907, 0.0034], ["O", "2i", 0.433, 0.6613, 0.3453], ["O", "2i", 0.4389, 0.1643, 0.3518]], "relaxed_in": "r²SCAN", "starting_structure": "an ordered model of a disordered alloy, made by putting other elements into a structure from the Materials Project or the Crystallography Open Database and relaxing it with the learned potential PET-OMat"}, "ground_state": {"method": "r²SCAN", "program": "dft", "energy_above_hull_meV_per_atom": 12, "magnetic_order": "none"}, "notes_on_the_results": {"notes": ["The second strongest line, at 516 cm⁻¹, is 95% as strong as the strongest, so a small error could make them change places.", "The Born charges, as means over directions and each element's atoms, are 2.81 for Ga, 2.94 for Al and −1.94 for O."]}, "run_times": {"this_property": ["r²SCAN DFPT Γ-point phonons, permittivity and Born charges with their ground state (20 atoms, 48 k-points, 48-point k-mesh for the density and further k-points of its own for the field's response): 4 s on one H100 GPU."]}}